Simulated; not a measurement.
{"title": "Electromigration barriers: the Si adatom on LaSi2(101)", "crystal": {"formula": "LaSi2", "structure": "ThSi2 type", "space group": "I4_1/amd (141)", "r²SCAN conventional cell's edges in Å, and its angles": [4.376, 4.376, 13.696, 90.0, 90.0, 90.0]}, "face": "An ideal cut, bare and relaxed, with no search for a reconstruction or segregation. It has Si outermost. Of this plane's 6 ideal cuts it's the lowest in r²SCAN, at the exact composition. Those cuts are all between whole layers. A face with only part of its top layer wasn't among them, and can be lower.", "method": "Plane-wave PAW DFT, in a periodic slab of 80 atoms, 9.9 Å thick, with its lowest layers held, about 15 Å of vacuum and a dipole correction, at the perfect crystal's lattice at 0 K, with no spin–orbit coupling or zero-point energy. The learned potential PET-MAD proposed the starting structures, and gives none of the values. Structures and vibrations are r²SCAN's, without spin, with 0.25 eV of Gaussian smearing and k-points about 0.24 Å⁻¹ apart. Energies are single points on an interpolated mesh that is twice as fine, extrapolated from 0.15 eV of smearing to none, each with a search for lower electronic and magnetic states at 0.24 Å⁻¹. PBEsol and RPBE take those structures, scaled to their own volumes of the crystal. The smooth cutoff's middle is 360 eV in r²SCAN and 360 eV in the others. The vibrations of form 2 were run separately, in 3 minutes on an H100, and aren't among its listed runs.", "lab_check": "This method missed its lab check. The main method differed from 11 measured barriers of a metal's own adatom, on faces of Al, Cu, Ir, Rh and W, by 22% on average (9 too high), and gave no value for 1 more. Our limit for passing is 20%. Vacancies, formation energies and compounds' faces are unchecked.", "our_tests": "In r²SCAN, on pure metals, larger slabs moved 47 defects' easiest barriers on average by 5% of their mean size (0.29 eV at most, and 8 by over 10%), their formation energies by 10% (0.22 eV, and 22), and 39 activation energies by 4% (0.28 eV, and 7). Denser k-points moved barriers and activation energies by under 1% on average, and δD's prefactor by up to twofold. Compounds' faces weren't tested so. A search can miss a lower form or route. ", "about": "As this defect travels it carries 1 Si atom with it. A migration barrier is the highest saddle of the lowest route found on which the defect advances without end, over the lowest form that has the same atoms, which needn't lie on that route. How much it carries depends on its number too, so the activation energy adds its formation energy, with atoms taken from or given to the bulk. That is an effective energy at 300 °C, with the chemical potentials that the bulk's single defects set at the exact composition. δD is its number per area in equilibrium, with its vibrations' entropy, times its diffusion coefficient and an atom's volume, on a terrace with no steps or thermal expansion. Neither δD nor the activation energy is given where it forms for under 0.15 eV in this slab, since a face with so cheap a defect wouldn't stay as it was cut. Rates are from classical harmonic transition-state theory, with the forms in equilibrium with each other, and are poor for barriers under about 0.15 eV. All methods use r²SCAN's vibrations of all the free atoms, in which any mode under 0.7 THz counts as that, but for a saddle's unstable one. Diffusion is that of a walk on the listed hops. A hop with no prefactor of its own takes that of r²SCAN's limiting one, and a form with no vibrations of its own takes the entropy of r²SCAN's lowest. The walk's count of parallel paths can be threefold off. The temperatures stand for a working chip, an accelerated test and the hottest step in making its wiring, at zero pressure. The current's force isn't calculated here. Lengths are in Å, volumes in Å³, charges in e and moments in μB. Bader charges are rough, and are left out where the program found their basins unstable. In r²SCAN the Si adatom on (101) rests at 0 K as Si vacancy and 2 × Si adatom, which is 0.17 eV lower, and its barrier counts from there.", "search": {"about": "The potential tried the extra atom's hops, alone and in exchange with a neighbour. The defect could have at most two further misplaced atoms or empty sites, within about 5 Å, and no deeper than 1.6 Å. That width left out its displaced neighbours. A second search, from another seed, went on from the first. It sought no saddle over 7 eV. r²SCAN screened the likely hops by single points, and refined the lowest routes by climbing-image elastic bands.", "on the potential": {"forms": 22, "elastic bands": 939}, "in r²SCAN": {"single points": 37, "relaxations": 12, "elastic bands": 12}}, "supercell": [[10.941, -7.189, 0.0], [10.941, 7.189, 0.0], [0.0, 0.0, 25.0]], "top layers of the clean face, in r²SCAN": {"Si": {"mean Bader charge": -0.51}, "La": {"mean Bader charge": 1.51}}, "forms, with energies over each method's lowest": [{"form": 1, "energy, eV": {"r²SCAN": 0.0, "PBEsol": 0.0, "RPBE": 0.0}, "in r²SCAN": {"parts": [{"part": "Si vacancy", "site's depth under the top": 0.3, "neighbours": {"Si": "1 at 2.08, 2 at 2.63, 2 at 2.69"}, "neighbours in the perfect cell": {"Si": "1 at 2.32, 2 at 2.47"}, "neighbours' mean Bader charges": {"Si": -0.37}}, {"part": "Si adatom", "height over the top": 0.14, "straight beneath": "La, 10.0 down", "neighbours": {"Si": "1 at 2.36, 2 at 2.48, 1 at 3.04"}, "Bader charge": -0.22}, {"part": "Si adatom", "height over the top": 0.14, "straight beneath": "La, 10.0 down", "neighbours": {"Si": "1 at 2.36, 2 at 2.48, 1 at 3.04"}, "Bader charge": -0.22}], "dumbbell": "Si and Si share Si's site, 4.25 Å apart. Si and Si share Si's site, 4.25 Å apart.", "the parts' distances from each other": [2.63, 2.63, 4.25], "structure": {"elements, in order": "Si20La10Si36La15", "positions": [[4.3764, 1.552, 7.1868], [15.3174, -3.4127, 7.8976], [13.1292, -2.3755, 8.229], [13.1292, -0.1512, 8.9397], [8.7528, 1.552, 7.1868], [8.7528, 3.7763, 7.8976], [17.5056, -2.3755, 8.229], [17.5056, -0.1512, 8.9397], [13.1292, 1.552, 7.1868], [13.1292, 3.7763, 7.8976], [10.941, 4.8135, 8.229], [10.941, 7.0378, 8.9397], [17.5056, 1.552, 7.1868], [6.5646, -3.4127, 7.8976], [4.3764, -2.3755, 8.229], [4.3764, -0.1512, 8.9397], [10.941, -5.637, 7.1868], [10.941, -3.4127, 7.8976], [8.7528, -2.3755, 8.229], [8.7528, -0.1512, 8.9397], [15.3174, -0.5973, 6.5], [13.1292, -5.1909, 9.6265], [19.6938, -0.5973, 6.5], [6.5646, 1.9981, 9.6265], [2.1882, -0.5973, 6.5], [10.941, 1.9981, 9.6265], [6.5646, -0.5973, 6.5], [15.3174, 1.9981, 9.6265], [10.941, -0.5973, 6.5], [8.7528, -5.1909, 9.6265], [4.349, 0.3034, 11.3095], [4.3376, 2.5258, 12.0412], [13.0948, -3.6529, 12.3912], [13.129, -1.4193, 13.0677], [13.0221, -0.9826, 15.4533], [4.0175, 1.2086, 16.1609], [12.8965, -4.8985, 16.4613], [8.7528, 0.3112, 11.291], [8.7528, 2.5262, 12.0575], [6.5459, 3.5379, 12.366], [17.5186, -1.4513, 13.0166], [17.533, -1.1022, 15.365], [11.2935, 2.0148, 16.4431], [6.6273, -0.3051, 16.5077], [13.1564, 0.3035, 11.3095], [13.168, 2.5258, 12.041], [10.9597, 3.5378, 12.3662], [10.928, 5.7377, 13.0167], [10.9139, 6.0866, 15.3652], [13.4886, 1.2088, 16.1601], [10.8781, -0.3057, 16.5073], [17.5136, 0.296, 11.3106], [17.5202, 2.5083, 12.0738], [15.3517, 3.5361, 12.3912], [4.3766, -1.4191, 13.0682], [4.4833, -0.9825, 15.4535], [17.6057, 1.1126, 16.0907], [15.5504, 2.2905, 16.4621], [10.933, -6.893, 11.3107], [10.9264, -4.6807, 12.0739], [8.7528, -3.6575, 12.3825], [8.7527, -1.4072, 13.0521], [8.7522, -0.7353, 15.3195], [10.8409, -6.0765, 16.0907], [8.7529, -4.9174, 16.4034], [17.1539, -5.1731, 16.4419], [15.3153, -1.8893, 10.6466], [2.1319, 0.6958, 13.6905], [8.7528, 5.2939, 10.6408], [6.5137, 0.7533, 13.5645], [8.7527, 3.8904, 14.9376], [13.1313, 5.2996, 10.6465], [10.992, 0.7532, 13.5649], [13.2103, 4.0193, 14.8245], [6.5636, -1.8898, 10.6502], [15.3737, 0.6958, 13.6906], [6.6532, -3.0905, 14.9008], [10.9419, -1.8898, 10.6503], [19.6938, 0.6791, 13.6823], [10.8523, -3.0906, 14.9008], [15.2363, -3.1695, 14.8248]]}}}, {"form": 2, "energy, eV": {"r²SCAN": 0.17, "PBEsol": 0.07, "RPBE": 0.16}, "in r²SCAN": {"parts": [{"part": "Si adatom", "height over the top": 0.19, "straight beneath": "La, 10.1 down", "neighbours": {"Si": "1 at 2.36, 2 at 2.46, 2 at 3.00"}}], "its vibrations' entropy over form 1's, in k": 0.7, "its share of these defects at 300 °C": 0.05}}, {"form": 3, "energy, eV": {"r²SCAN": 0.36, "PBEsol": 0.24, "RPBE": 0.28}, "in r²SCAN": {"parts": [{"part": "Si vacancy", "site's depth under the top": 0.0}, {"part": "Si adatom", "height over the top": 0.2, "straight beneath": "La, 10.1 down", "neighbours": {"Si": "1 at 2.36, 1 at 2.47, 1 at 2.49, 1 at 2.93"}}, {"part": "Si adatom", "height over the top": 0.27, "straight beneath": "La, 10.1 down", "neighbours": {"Si": "1 at 2.35, 1 at 2.46, 1 at 2.53"}}], "the parts' distances from each other": [5.18, 2.76, 4.33]}}, {"form": 4, "energy, eV": {"r²SCAN": 0.4, "PBEsol": 0.71, "RPBE": 0.47}, "in r²SCAN": {"parts": [{"part": "Si adatom", "height over the top": 0.2, "straight beneath": "no atom", "neighbours": {"Si": "1 at 2.22, 1 at 2.24, 1 at 2.41"}}], "dumbbell": "Si and Si share Si's site, 2.21 Å apart.", "other atoms far off any site, with that distance": [["Si", 1.2], ["Si", 0.85], ["Si", 0.85]]}}, {"form": 5, "energy, eV": {"r²SCAN": 0.49, "PBEsol": 0.38, "RPBE": 0.42}, "in r²SCAN": {"parts": [{"part": "Si vacancy", "site's depth under the top": 0.0}, {"part": "Si adatom", "height over the top": 0.47, "straight beneath": "no atom", "neighbours": {"Si": "1 at 2.40, 1 at 2.47, 1 at 2.50, 1 at 2.57"}}, {"part": "Si adatom", "height over the top": 0.72, "straight beneath": "Si, 8.9 down", "neighbours": {"Si": "1 at 2.37, 1 at 2.44, 1 at 2.47"}}], "dumbbell": "Si and Si share Si's site, 2.47 Å apart. Si and Si share Si's site, 2.47 Å apart.", "the parts' distances from each other": [5.21, 5.4, 2.47], "other atoms far off any site, with that distance": [["Si", 0.76]]}}, {"form": 6, "energy, eV": {"r²SCAN": 0.91, "PBEsol": 0.9, "RPBE": 0.78}, "in r²SCAN": {"parts": [{"part": "Si vacancy", "site's depth under the top": 0.0}, {"part": "Si adatom", "height over the top": 0.16, "straight beneath": "La, 10.0 down", "neighbours": {"Si": "1 at 2.37, 1 at 2.39, 1 at 2.52, 1 at 2.56, 1 at 2.67, 1 at 2.92"}}, {"part": "Si adatom", "height over the top": 1.29, "straight beneath": "Si, 2.4 down", "neighbours": {"Si": "2 at 2.40, 1 at 2.49"}}], "the parts' distances from each other": [5.07, 4.09, 2.39]}}, {"form": 7, "energy, eV": {"r²SCAN": 1.13, "PBEsol": 1.04, "RPBE": 1.1}, "in r²SCAN": {"parts": [{"part": "Si adatom", "height over the top": 0.79, "straight beneath": "Si, 8.9 down", "neighbours": {"Si": "1 at 2.30, 1 at 2.32", "La": "2 at 3.28"}}]}}, {"form": 8, "energy, eV": {"r²SCAN": 1.31, "PBEsol": 1.53, "RPBE": 1.29}, "in r²SCAN": {"parts": [{"part": "Si adatom", "height over the top": 0.78, "straight beneath": "Si, 8.9 down", "neighbours": {"Si": "1 at 2.30, 1 at 2.38", "La": "1 at 3.19, 1 at 3.27"}}], "other atoms far off any site, with that distance": [["Si", 1.29], ["Si", 1.06], ["Si", 0.87]]}}], "hops, with energies likewise": [{"hop": 1, "from form": 3, "to form": 2, "moves": ["Si goes 2.55 Å, from off the sites to Si's site", "Si goes 1.84 Å, from Si's site to Si's site"], "saddle, eV": {"r²SCAN": 0.58, "PBEsol": 0.64, "RPBE": 0.54}}, {"hop": 2, "from form": 2, "to form": 4, "moves": ["Si goes 1.77 Å"], "r²SCAN Vineyard prefactor from form 1, THz": 3.4}, {"hop": 3, "from form": 3, "to form": 6, "moves": ["Si goes 2.49 Å"], "saddle, eV": {"r²SCAN": 0.93, "PBEsol": 0.97, "RPBE": 0.86}}, {"hop": 4, "from form": 5, "to form": 6, "moves": ["Si goes 1.9 Å"], "saddle, eV": {"r²SCAN": 1.11, "PBEsol": 0.94, "RPBE": 0.96}}, {"hop": 5, "from form": 8, "to form": 5, "moves": ["Si goes 2.06 Å", "Si goes 1.63 Å, from off the sites to Si's site"], "saddle, eV": {"r²SCAN": 1.36, "PBEsol": 1.53, "RPBE": 1.32}}, {"hop": 6, "from form": 7, "to form": 4, "moves": ["Si goes 2.25 Å, from off the sites to Si's site", "Si goes 1.13 Å, from Si's site to off the sites"], "saddle, eV": {"r²SCAN": 1.49, "PBEsol": 1.6, "RPBE": 1.41}}, {"hop": 7, "from form": 7, "to form": 8, "moves": ["Si goes 1.6 Å, from Si's site to off the sites", "Si goes 1.28 Å, from Si's site to off the sites"], "r²SCAN Vineyard prefactor from form 1, THz": 15.0}], "directions": {"along [010]": {"the hops in one period of r²SCAN's route, each in some orientation and sense": [2, 2], "limiting hop": {"r²SCAN": 2, "PBEsol": 2, "RPBE": 2}, "form 1 isn't on this route, whose barrier from its own lowest form is, in eV": {"r²SCAN": 0.43, "PBEsol": 0.7, "RPBE": 0.46}, "limiting saddle, in r²SCAN": {"moving atoms": [{"element": "Si", "off the straight line": 0.44, "neighbours": {"Si": "1 at 2.32, 1 at 2.37, 1 at 2.44"}, "Bader charge": -0.03}], "structure": {"elements, in order": "Si20La10Si36La15", "positions": [[4.3764, 1.552, 7.1868], [15.3174, -3.4127, 7.8976], [13.1292, -2.3755, 8.229], [13.1292, -0.1512, 8.9397], [8.7528, 1.552, 7.1868], [8.7528, 3.7763, 7.8976], [17.5056, -2.3755, 8.229], [17.5056, -0.1512, 8.9397], [13.1292, 1.552, 7.1868], [13.1292, 3.7763, 7.8976], [10.941, 4.8135, 8.229], [10.941, 7.0378, 8.9397], [17.5056, 1.552, 7.1868], [6.5646, -3.4127, 7.8976], [4.3764, -2.3755, 8.229], [4.3764, -0.1512, 8.9397], [10.941, -5.637, 7.1868], [10.941, -3.4127, 7.8976], [8.7528, -2.3755, 8.229], [8.7528, -0.1512, 8.9397], [15.3174, -0.5973, 6.5], [13.1292, -5.1909, 9.6265], [19.6938, -0.5973, 6.5], [6.5646, 1.9981, 9.6265], [2.1882, -0.5973, 6.5], [10.941, 1.9981, 9.6265], [6.5646, -0.5973, 6.5], [15.3174, 1.9981, 9.6265], [10.941, -0.5973, 6.5], [8.7528, -5.1909, 9.6265], [4.3695, 0.3219, 11.3119], [4.373, 2.5129, 12.097], [13.121, -3.6777, 12.3836], [13.1547, -1.4516, 12.9998], [13.1711, -1.0706, 15.3367], [3.7337, 1.2126, 16.2478], [12.6857, -4.9245, 16.6361], [8.7591, 0.2985, 11.3148], [8.7716, 2.509, 12.0565], [6.5731, 3.5191, 12.367], [17.4973, -1.4517, 13.006], [17.5071, -1.0485, 15.3412], [9.1534, 1.155, 16.1834], [5.7971, 0.264, 16.9372], [13.1422, 0.2977, 11.3039], [13.1516, 2.5196, 12.0495], [10.9625, 3.5215, 12.3735], [10.9155, 5.7557, 12.9932], [10.9299, 6.1573, 15.3328], [13.2583, 1.1253, 16.0844], [11.1881, 2.285, 16.4356], [17.502, 0.3088, 11.3067], [17.496, 2.5312, 12.075], [15.3259, 3.5531, 12.392], [4.3763, -1.3787, 13.0262], [4.3225, -0.9128, 15.3915], [17.4572, 1.1607, 16.0614], [15.3458, 2.2942, 16.3752], [10.9253, -6.8863, 11.2976], [10.9207, -4.6737, 12.0455], [8.7373, -3.6413, 12.3825], [8.7693, -1.4087, 13.0378], [8.7773, -0.9865, 15.3738], [10.6665, -6.0794, 16.1577], [8.6147, -4.8868, 16.3709], [17.9855, -5.0189, 16.4894], [15.3241, -1.8992, 10.6371], [2.0952, 0.7243, 13.7166], [8.7455, 5.2947, 10.6333], [6.5904, 0.7374, 13.736], [8.8012, 4.0243, 14.8157], [13.129, 5.3035, 10.6418], [11.0134, 0.6907, 13.6808], [13.1712, 4.0613, 14.8257], [6.5677, -1.8758, 10.6486], [15.3333, 0.6858, 13.676], [6.5387, -3.0508, 14.9107], [10.9394, -1.8894, 10.635], [19.654, 0.6953, 13.6751], [10.8932, -3.1501, 14.8139], [15.3501, -3.2223, 14.9099]]}}}, "across [010]": {"the hops in one period of r²SCAN's route, each in some orientation and sense": [7, 5, 4, 3, 1, 2, 6], "limiting hop": {"r²SCAN": 7, "PBEsol": 7, "RPBE": 7}, "form 1 isn't on this route, whose barrier from its own lowest form is, in eV": {"r²SCAN": 1.49, "PBEsol": 1.69, "RPBE": 1.44}, "limiting saddle, in r²SCAN": {"moving atoms": [{"element": "Si", "off the straight line": 0.21, "neighbours": {"Si": "1 at 2.27, 1 at 3.19, 1 at 3.32", "La": "1 at 3.03, 1 at 3.09"}, "Bader charge": -0.29, "moment": 0.36}, {"element": "Si", "off the straight line": 0.09, "neighbours": {"Si": "1 at 2.27, 1 at 2.29, 1 at 2.35"}, "Bader charge": -0.57}], "structure": {"elements, in order": "Si20La10Si36La15", "positions": [[4.3764, 1.552, 7.1868], [15.3174, -3.4127, 7.8976], [13.1292, -2.3755, 8.229], [13.1292, -0.1512, 8.9397], [8.7528, 1.552, 7.1868], [8.7528, 3.7763, 7.8976], [17.5056, -2.3755, 8.229], [17.5056, -0.1512, 8.9397], [13.1292, 1.552, 7.1868], [13.1292, 3.7763, 7.8976], [10.941, 4.8135, 8.229], [10.941, 7.0378, 8.9397], [17.5056, 1.552, 7.1868], [6.5646, -3.4127, 7.8976], [4.3764, -2.3755, 8.229], [4.3764, -0.1512, 8.9397], [10.941, -5.637, 7.1868], [10.941, -3.4127, 7.8976], [8.7528, -2.3755, 8.229], [8.7528, -0.1512, 8.9397], [15.3174, -0.5973, 6.5], [13.1292, -5.1909, 9.6265], [19.6938, -0.5973, 6.5], [6.5646, 1.9981, 9.6265], [2.1882, -0.5973, 6.5], [10.941, 1.9981, 9.6265], [6.5646, -0.5973, 6.5], [15.3174, 1.9981, 9.6265], [10.941, -0.5973, 6.5], [8.7528, -5.1909, 9.6265], [4.3849, 0.312, 11.3111], [4.3874, 2.5394, 12.0601], [13.1338, -3.6503, 12.3686], [13.0931, -1.4143, 13.0222], [13.028, -0.9908, 15.3547], [4.3548, 1.1546, 16.1097], [13.229, -4.8873, 16.4155], [8.7327, 0.3084, 11.2989], [8.7275, 2.5403, 12.0299], [6.5578, 3.5969, 12.3858], [17.4916, -1.3682, 13.176], [17.3278, -0.8996, 15.6496], [8.6462, 1.1869, 16.1377], [6.4919, 2.3255, 16.3939], [13.1224, 0.3053, 11.3114], [13.1242, 2.5194, 12.0425], [10.9433, 3.5211, 12.3585], [10.9918, 5.7503, 12.9967], [11.0017, 6.1587, 15.3332], [12.7901, 1.2082, 16.0004], [10.763, 2.2618, 16.3461], [17.4995, 0.2887, 11.3659], [17.518, 2.4961, 12.0889], [15.3304, 3.5224, 12.4065], [4.4061, -1.4354, 13.0218], [4.4349, -1.0436, 15.3738], [18.1583, 1.1533, 16.4438], [16.007, 1.8822, 16.472], [10.9476, -6.8904, 11.3048], [10.9548, -4.6774, 12.0488], [8.7677, -3.6651, 12.3691], [8.7076, -1.4318, 13.0039], [8.7311, -0.9927, 15.3506], [11.197, -6.0661, 16.1474], [9.1945, -4.891, 16.5635], [6.7684, 4.499, 17.122], [15.3195, -1.8694, 10.655], [2.2366, 0.696, 13.6783], [15.2659, -3.0905, 14.8439], [8.748, 5.3156, 10.6376], [6.5556, 0.7388, 13.6791], [8.8028, 4.0814, 14.7858], [13.1443, 5.3014, 10.6283], [10.8618, 0.6991, 13.6386], [13.129, 3.9968, 14.8685], [6.5607, -1.8984, 10.6378], [15.2218, 0.7437, 13.7802], [6.6612, -3.2064, 14.8596], [10.9284, -1.8919, 10.627], [19.7707, 0.7089, 13.7391], [10.9663, -3.1367, 14.8006]]}}}}, "for reference, copper's adatom on (111), calculated alike": {"migration barrier, eV": {"r²SCAN": 0.05, "PBEsol": 0.05, "RPBE": 0.05}, "activation energy, with its formation, eV": {"r²SCAN": 0.94, "PBEsol": 0.99, "RPBE": 0.75}}, "doubts": ["In r²SCAN the Si vacancy on (101) forms for under 0.15 eV, so in equilibrium this face wouldn't stay as it was cut.", "Some of these results are doubtful; see the notes after them."], "notes_on_the_results": {"doubts": ["The potential's search left paths untried or unsettled that might be lower.", "We chose this cut among ideal ones. ", "In r²SCAN the La adatom on (101) forms for under 0.15 eV, so in equilibrium this face wouldn't stay as it was cut.", "In r²SCAN the Si adatom on (101) forms for under 0.15 eV, so in equilibrium this face wouldn't stay as it was cut."]}, "run_times": ["r²SCAN relaxation of the crystal, and its stresses in each functional, in the DFT code (6 atoms): 198 s on 16 vCPUs (AMD EPYC).", "r²SCAN relaxation of the clean face in the DFT code (16 atoms): 16 s on 16 vCPUs (AMD EPYC).", "r²SCAN relaxation, 13 runs (80 to 81 atoms): 9 to 16 s each on one H100.", "r²SCAN single point, with a search for lower electronic states, in the DFT code, 16 runs (80 to 81 atoms): 17 to 34 s each on one H100.", "PBEsol single point, with a search for lower electronic states, in the DFT code, 16 runs (80 to 81 atoms): 14 to 25 s each on one H100.", "RPBE single point, with a search for lower electronic states, in the DFT code, 16 runs (80 to 81 atoms): 14 to 24 s each on one H100.", "r²SCAN vibrations in the DFT code (80 atoms): 47 s on one H100.", "search for forms and paths on a learned potential (81 atoms): 9,323 s on 16 vCPUs (AMD EPYC).", "r²SCAN single points on proposed structures in the DFT code, 9 runs (81 atoms): 9 to 21 s each on one H100.", "r²SCAN climbing-image elastic band in the DFT code, 12 runs (81 atoms): 20 to 43 s each on one H100.", "r²SCAN vibrations, for some of the atoms, in the DFT code, 10 runs (81 atoms): 71 to 91 s each on one H100.", "search for forms and paths on a learned potential (81 atoms): 5,080 s on 32 vCPUs (AMD EPYC)."]}